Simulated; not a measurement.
{"formula": "Y3PdPt2In3", "space_group": "P-62m", "property": "plasma frequency and Fermi velocity", "method": {"name": "r²SCAN", "program": "The DFT code and BoltzTraP2 26.3.1", "known_error": "In our tests on 28 metals, its plasma frequencies missed the measured ones by 13% in the median and were mostly too high, most of all in the magnets Fe and FeSn, at 1.7 and 2.6 times the measured."}, "notes": ["BoltzTraP2 interpolated the bands from 1525 irreducible k-points. The sums over the Fermi surface are at 300 K, without spin–orbit coupling. The plasma frequency is Drude's, unscreened. All electrons are taken to have one mean free path λ, which isn't calculated. Correlations that make electrons heavier are left out."], "values": {"plasma_frequency_eV": 3.99, "rms_fermi_velocity_1e5_m_per_s": 4.12, "resistivity_times_mean_free_path_1e-16_ohm_m2": 15.7, "lowest_plasma_frequency_eV": 3.11, "highest_plasma_frequency_eV": 5.33, "resistivity_times_mean_free_path_along_best_axis_1e-16_ohm_m2": 9.34, "resistivity_times_mean_free_path_along_worst_axis_1e-16_ohm_m2": 23.7}, "structure": {"cell": {"a": 7.677, "c": 3.817}, "sites": [["Y", "3f", 0.4107, 0, 0], ["Pd", "1a", 0, 0, 0], ["Pt", "2d", "1/3", "2/3", 0.5], ["In", "3g", 0.7422, 0, 0.5]], "relaxed_in": "r²SCAN", "starting_structure": "a calculated one from the Open Quantum Materials Database"}, "ground_state": {"method": "r²SCAN", "program": "dft", "energy_above_hull_meV_per_atom": 0, "magnetic_order": "none"}, "notes_on_the_results": {"notes": ["The plasma frequency is 3.11 eV in the ab plane and 5.33 along c, with a root mean square of 3.99. On their own k-mesh, these sums have 0.78 states per eV and atom at the Fermi level.", "The resistivity times λ is 23.7 × 10⁻¹⁶ Ω m² in the ab plane and 9.34 along c, with a harmonic mean of 15.7."]}, "run_times": {"this_property": ["r²SCAN single point with band energies, 2 runs (9 atoms, 250 k-points): 26 s (bands at 49 k-points) and 38 s (bands at 108 k-points) on 4 vCPUs (AMD EPYC).", "r²SCAN single point with band energies, 7 runs (9 atoms, 250 k-points): from 16 s (bands at 247 k-points) to 65 s (bands at 1,525 k-points) on 16 vCPUs (AMD EPYC), summing to 3.3 min.", "BoltzTraP2, band interpolation and Boltzmann transport, 5 runs (9 atoms, 6 bands): from 8 s (108 irreducible k-points) to 25 s (1,525 irreducible k-points) on 4 vCPUs (AMD EPYC), summing to 65 s.", "Together these used 62 vCPU-minutes."]}}